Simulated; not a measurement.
{"formula": "Fe2PdCl8", "space_group": "C2/m", "property": "orbital make-up of the electronic states", "method": {"name": "r²SCAN+U+rVV10 (U = 2.5 eV on Fe), with Löwdin's projections of the states", "program": "our DFT code", "known_error": "In our tests on eleven compounds of Cr to Ni, VASP's U, which acts on other orbitals than our DFT code's, gave the d states 1 to 9 points more of the valence edge, in one made the lowest empty state another band's, and moved the d states' centre up by up to 0.4 eV and the anion's p down by up to 0.6 in the five where those were compared, while another choice of orbitals often changes a share by 10 to 60% of itself."}, "notes": ["Our DFT code projects the states on free atoms' orbitals, made orthogonal by Löwdin's method, and our own script averages over energy, so counts and shares are approximate.", "A shell's centre is the mean energy of the middle 80% of its filled states, over all its element's atoms, and its marks are the means around their 10% and 90% points. Its count includes its share of the bonds, so a formally empty shell has one too.", "Energies are from the valence-band top, and states are counted down to −12 eV, or −17 for Cl 3p. A shell may have gaps between its marks, so its centre is a mean and needn't be a level. Weight in a distant band can pull a mark far out, and the centre too.", "The U lowers the filled states of the shell that it acts on and raises the empty ones, so these figures depend on its size.", "The shares of the highest filled and the lowest empty state are means over any states that are degenerate with them. Those within 0.3 eV can differ, since a flatter band nearby can outweigh that state.", "The rest of the states lies in shells that aren't named, such as most elements' outer s, or in no orbital, as between the atoms. Most metals' empty p shells aren't projected on, so their neighbours' counts and shares take in part of that weight.", "The remaining notes are on the crystal's structure and ground state.", "In our tests on five chlorides and bromides, the gap in r²SCAN with a U was up to 1.5 eV too narrow.", "r²SCAN+U+rVV10 can choose the wrong magnetic order, or give one to a crystal that really has none."], "values": {"filled_shells": {"Fe 3d": {"electrons_per_atom": 5.8, "centre_eV": -5.81, "lower_mark_eV": -6.7, "upper_mark_eV": -1.9}, "Pd 4d": {"electrons_per_atom": 8.8, "centre_eV": -1.69, "lower_mark_eV": -4.8, "upper_mark_eV": -0.2}, "Cl 3p": {"electrons_per_atom": 5.4, "centre_eV": -2.35, "lower_mark_eV": -4.5, "upper_mark_eV": -0.8}}, "shares_within_0.3_eV_of_the_valence_band_top_percent": {"Pd 4d": 61, "Cl 3p": 30, "Fe 3d": 3, "the rest": 5}, "shares_within_0.3_eV_of_the_conduction_band_bottom_percent": {"Cl 3p": 47, "Pd 4d": 40, "Fe 3d": 9, "the rest": 4}, "shares_of_the_highest_filled_state_percent": {"Pd 4d": 56, "Cl 3p": 36, "Fe 3d": 3, "the rest": 4}, "shares_of_the_lowest_empty_state_percent": {"Cl 3p": 46, "Pd 4d": 36, "Fe 3d": 14, "the rest": 4}}, "structure": {"cell": {"a": 11.827, "b": 7.208, "c": 6.75, "beta": 93.58}, "sites": [["Fe", "4i", 0.2084, 0, 0.3287], ["Pd", "2a", 0, 0, 0], ["Cl", "4i", 0.1594, 0, 0.6331], ["Cl", "4i", 0.3882, 0, 0.3084], ["Cl", "8j", 0.1171, 0.2282, 0.145]], "relaxed_in": "r²SCAN+U+rVV10 (U = 2.5 eV on Fe)", "starting_structure": "a calculated one, made by putting other elements into a structure from the Materials Project or the Crystallography Open Database and relaxing it with the learned potential PET-OMat"}, "ground_state": {"method": "r²SCAN+U+rVV10", "program": "our DFT code", "energy_above_hull_meV_per_atom": 76, "magnetic_order": "antiferromagnetic"}, "run_times": {"this_property": ["Our DFT code, r²SCAN+U+rVV10 single point with density of states (22 atoms, 4×4×4 k-mesh, 9×9×9 k-mesh for the density of states, spin-polarised): 4.3 min on 16 vCPUs (Intel Xeon)."]}}